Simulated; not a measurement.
{"formula": "La3Pd3Bi4", "space_group": "I-43d", "property": "Bader charges", "method": {"name": "r²SCAN+rVV10, with Bader's analysis of the density", "program": "our DFT code", "known_error": "In our tests on over 100 crystals, our DFT code's and VASP's mean charges of an element differed by 0.01 e in the median, and by about 0.3 e at most, in perchlorates, where our DFT code's match a calculation with all the electrons."}, "notes": ["A Bader charge is not an oxidation state: in a salt it's usually smaller, and in an alloy it also counts how the atoms share the space.", "Our own script averages the atoms' charges, and gives any maximum of the density on a bond between two like atoms of a non-metal or metalloid to those atoms.", "Electrons between the atoms, as in an electride, count as an atom's unless the density has a maximum there.", "The values leave out spin–orbit coupling."], "values": {"mean_charges_e": {"La": 1.52, "Pd": -0.86, "Bi": -0.5}, "mean_basin_volumes_Å3": {"La": 22.8, "Pd": 22.3, "Bi": 31.8}}, "structure": {"cell": {"a": 10.164}, "sites": [["La", "12a", 0.375, 0, 0.25], ["Pd", "12b", 0.875, 0, 0.25], ["Bi", "16c", 0.0829, 0.0829, 0.0829]], "relaxed_in": "r²SCAN+rVV10", "starting_structure": "a calculated one from the Alexandria database"}, "ground_state": {"method": "r²SCAN+rVV10", "program": "our DFT code", "energy_above_hull_meV_per_atom": 16, "magnetic_order": "none"}, "run_times": {"this_property": ["Our DFT code, r²SCAN+rVV10 single point with Bader charges (20 atoms, 6×6×6 k-mesh): 25 s on 16 vCPUs (AMD EPYC)."]}}